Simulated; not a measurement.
{"formula": "C13H20O5", "space_group": "P2_1", "property": "electric field gradients and quadrupole couplings", "method": {"name": "r²SCAN+rVV10", "program": "dft", "known_error": "In our tests on 74 crystals, 83 quadrupole couplings of various elements lay typically 10% from the measured ones, and within 25% four times in five, though small ones can be far off."}, "notes": ["The gradients are for atoms at rest. Vzz is the tensor's principal value of largest size. A coupling is the size of eQVzz/h, for the isotope's tabulated quadrupole moment Q (Stone, IAEA, INDC(NDS)-0833, 2021). A site's number counts its element's sites in the structure's order.", "Our tests had no ²H. Where water or a CH₃, NH₃ or NH₄ group turns, a measured coupling is an average, and can be far smaller.", "The remaining notes are on the crystal's structure and ground state.", "In a crystal of molecules, the gap in r²SCAN+rVV10 was typically 35 to 45% narrower than by G₀W₀ in our tests."], "caution": "Some of these results are doubtful; see the notes after them.", "values": {"sites": {"C1": {"Vzz_1e21_V_per_m2": 0.67, "asymmetry": 0.84}, "C2": {"Vzz_1e21_V_per_m2": -3.66, "asymmetry": 0.98}, "C3": {"Vzz_1e21_V_per_m2": -1.1, "asymmetry": 0.97}, "C4": {"Vzz_1e21_V_per_m2": 3.87, "asymmetry": 0.32}, "C5": {"Vzz_1e21_V_per_m2": 0.59, "asymmetry": 0.42}, "C6": {"Vzz_1e21_V_per_m2": 4.81, "asymmetry": 0.03}, "C7": {"Vzz_1e21_V_per_m2": 0.82, "asymmetry": 0.44}, "C8": {"Vzz_1e21_V_per_m2": 3.71, "asymmetry": 0.04}, "C9": {"Vzz_1e21_V_per_m2": -1.04, "asymmetry": 0.75}, "C10": {"Vzz_1e21_V_per_m2": -3.71, "asymmetry": 0.76}, "C11": {"Vzz_1e21_V_per_m2": 3.73, "asymmetry": 0.23}, "C12": {"Vzz_1e21_V_per_m2": -0.58, "asymmetry": 0.7}, "C13": {"Vzz_1e21_V_per_m2": 3.7, "asymmetry": 0.06}, "H1": {"Vzz_1e21_V_per_m2": 2.82, "asymmetry": 0.04, "isotope": "2H", "quadrupole_coupling_size_MHz": 0.195, "highest_NQR_line_MHz": 0.148}, "H2": {"Vzz_1e21_V_per_m2": 2.73, "asymmetry": 0.01, "isotope": "2H", "quadrupole_coupling_size_MHz": 0.189, "highest_NQR_line_MHz": 0.142}, "H3": {"Vzz_1e21_V_per_m2": 2.77, "asymmetry": 0.02, "isotope": "2H", "quadrupole_coupling_size_MHz": 0.191, "highest_NQR_line_MHz": 0.144}, "H4": {"Vzz_1e21_V_per_m2": 2.49, "asymmetry": 0.1, "isotope": "2H", "quadrupole_coupling_size_MHz": 0.172, "highest_NQR_line_MHz": 0.133}, "H5": {"Vzz_1e21_V_per_m2": 2.79, "asymmetry": 0.03, "isotope": "2H", "quadrupole_coupling_size_MHz": 0.193, "highest_NQR_line_MHz": 0.146}, "H6": {"Vzz_1e21_V_per_m2": 2.66, "asymmetry": 0.06, "isotope": "2H", "quadrupole_coupling_size_MHz": 0.184, "highest_NQR_line_MHz": 0.141}, "H7": {"Vzz_1e21_V_per_m2": 2.82, "asymmetry": 0.02, "isotope": "2H", "quadrupole_coupling_size_MHz": 0.195, "highest_NQR_line_MHz": 0.148}, "H8": {"Vzz_1e21_V_per_m2": 2.75, "asymmetry": 0.04, "isotope": "2H", "quadrupole_coupling_size_MHz": 0.19, "highest_NQR_line_MHz": 0.144}, "H9": {"Vzz_1e21_V_per_m2": 2.75, "asymmetry": 0.05, "isotope": "2H", "quadrupole_coupling_size_MHz": 0.19, "highest_NQR_line_MHz": 0.145}, "H10": {"Vzz_1e21_V_per_m2": 2.77, "asymmetry": 0.03, "isotope": "2H", "quadrupole_coupling_size_MHz": 0.192, "highest_NQR_line_MHz": 0.145}, "H11": {"Vzz_1e21_V_per_m2": 2.53, "asymmetry": 0.06, "isotope": "2H", "quadrupole_coupling_size_MHz": 0.175, "highest_NQR_line_MHz": 0.133}, "H12": {"Vzz_1e21_V_per_m2": 2.73, "asymmetry": 0.06, "isotope": "2H", "quadrupole_coupling_size_MHz": 0.189, "highest_NQR_line_MHz": 0.145}, "H13": {"Vzz_1e21_V_per_m2": 2.81, "asymmetry": 0.03, "isotope": "2H", "quadrupole_coupling_size_MHz": 0.194, "highest_NQR_line_MHz": 0.147}, "H14": {"Vzz_1e21_V_per_m2": 2.46, "asymmetry": 0.02, "isotope": "2H", "quadrupole_coupling_size_MHz": 0.17, "highest_NQR_line_MHz": 0.128}, "H15": {"Vzz_1e21_V_per_m2": 2.73, "asymmetry": 0.05, "isotope": "2H", "quadrupole_coupling_size_MHz": 0.188, "highest_NQR_line_MHz": 0.144}, "H16": {"Vzz_1e21_V_per_m2": 2.74, "asymmetry": 0.01, "isotope": "2H", "quadrupole_coupling_size_MHz": 0.189, "highest_NQR_line_MHz": 0.142}, "H17": {"Vzz_1e21_V_per_m2": 2.68, "asymmetry": 0.07, "isotope": "2H", "quadrupole_coupling_size_MHz": 0.185, "highest_NQR_line_MHz": 0.142}, "H18": {"Vzz_1e21_V_per_m2": 2.52, "asymmetry": 0.06, "isotope": "2H", "quadrupole_coupling_size_MHz": 0.174, "highest_NQR_line_MHz": 0.133}, "H19": {"Vzz_1e21_V_per_m2": 2.71, "asymmetry": 0.02, "isotope": "2H", "quadrupole_coupling_size_MHz": 0.187, "highest_NQR_line_MHz": 0.141}, "H20": {"Vzz_1e21_V_per_m2": 2.53, "asymmetry": 0.06, "isotope": "2H", "quadrupole_coupling_size_MHz": 0.175, "highest_NQR_line_MHz": 0.133}, "O1": {"Vzz_1e21_V_per_m2": 15.2, "asymmetry": 0.36, "Vzz_axis": "at 30° to its shortest bond (to C)", "isotope": "17O", "quadrupole_coupling_size_MHz": 9.44, "highest_NQR_line_MHz": 2.76}, "O2": {"Vzz_1e21_V_per_m2": -14.6, "asymmetry": 0.08, "Vzz_axis": "at 89° to its shortest bond (to C)", "isotope": "17O", "quadrupole_coupling_size_MHz": 9.01, "highest_NQR_line_MHz": 2.7}, "O3": {"Vzz_1e21_V_per_m2": -18.3, "asymmetry": 0.93, "Vzz_axis": "at 90° to its shortest bond (to C)", "isotope": "17O", "quadrupole_coupling_size_MHz": 11.3, "highest_NQR_line_MHz": 3.03}, "O4": {"Vzz_1e21_V_per_m2": -17.7, "asymmetry": 0.92, "Vzz_axis": "at 89° to its shortest bond (to C)", "isotope": "17O", "quadrupole_coupling_size_MHz": 10.9, "highest_NQR_line_MHz": 2.93}, "O5": {"Vzz_1e21_V_per_m2": -18.0, "asymmetry": 0.92, "Vzz_axis": "at 89° to its shortest bond (to C)", "isotope": "17O", "quadrupole_coupling_size_MHz": 11.2, "highest_NQR_line_MHz": 2.99}}}, "structure": {"cell": {"a": 9.088, "b": 7.203, "c": 9.281, "beta": 97.05}, "sites": [["C", "2a", 0.0242, 0.0105, 0.3168], ["C", "2a", 0.0269, 0.8364, 0.072], ["C", "2a", 0.1125, 0.9373, 0.1982], ["C", "2a", 0.1394, 0.5, 0.7354], ["C", "2a", 0.129, 0.1509, 0.6839], ["C", "2a", 0.1835, 0.3045, 0.7886], ["C", "2a", 0.2535, 0.446, 0.2576], ["C", "2a", 0.3406, 0.6797, 0.6806], ["C", "2a", 0.3502, 0.2809, 0.8348], ["C", "2a", 0.3727, 0.3107, 0.3133], ["C", "2a", 0.389, 0.7943, 0.5578], ["C", "2a", 0.441, 0.454, 0.8823], ["C", "2a", 0.4736, 0.5727, 0.7548], ["H", "2a", 0.0087, 0.1498, 0.658], ["H", "2a", 0.0477, 0.932, 0.4178], ["H", "2a", 0.0528, 0.1553, 0.3413], ["H", "2a", 0.1617, 0.5917, 0.8292], ["H", "2a", 0.163, 0.0166, 0.7312], ["H", "2a", 0.1683, 0.0496, 0.1475], ["H", "2a", 0.1777, 0.17, 0.5831], ["H", "2a", 0.1594, 0.375, 0.1975], ["H", "2a", 0.2007, 0.8423, 0.2422], ["H", "2a", 0.2172, 0.5193, 0.3498], ["H", "2a", 0.3032, 0.7745, 0.7616], ["H", "2a", 0.2987, 0.8831, 0.5094], ["H", "2a", 0.2981, 0.545, 0.1851], ["H", "2a", 0.3353, 0.2122, 0.3929], ["H", "2a", 0.3603, 0.1806, 0.9236], ["H", "2a", 0.3874, 0.5375, 0.9597], ["H", "2a", 0.3984, 0.2149, 0.7452], ["H", "2a", 0.425, 0.7027, 0.4744], ["H", "2a", 0.4525, 0.909, 0.0603], ["H", "2a", 0.4837, 0.983, 0.327], ["O", "2a", 0.1129, 0.2804, 0.9222], ["O", "2a", 0.0818, 0.8048, 0.9616], ["O", "2a", 0.2225, 0.5618, 0.6239], ["O", "2a", 0.4154, 0.2075, 0.1961], ["O", "2a", 0.4933, 0.4133, 0.3844]], "relaxed_in": "r²SCAN+rVV10", "starting_structure": "a measured one from the Crystallography Open Database"}, "ground_state": {"method": "r²SCAN+rVV10", "program": "dft", "energy_above_hull_meV_per_atom": 170, "magnetic_order": "none"}, "notes_on_the_results": {"notes": ["By Löwdin's projections, O3's p orbital along the axis of Vzz holds 1.89 electrons, and the two across it 1.44 each on average; O4's p orbital along the axis of Vzz holds 1.87 electrons, and the two across it 1.43 each on average; O5's p orbital along the axis of Vzz holds 1.88 electrons, and the two across it 1.43 each on average. These counts move charge from anions to cations, so they compare only between sites with like neighbours, and to about 0.03 electron. In our tests such counts followed large changes of a gradient, but not always those of about 10%.", "Where the asymmetry is near 1, Vzz's sign and axis say little.", "The remaining notes are on the crystal's structure and ground state.", "Its volume ends 6% smaller than in the measured structure from which it began. The calculation leaves out thermal and zero-point expansion."]}, "run_times": {"this_property": ["r²SCAN+rVV10 single point with electric field gradients (76 atoms, 75 k-points): 32 s on 16 vCPUs (AMD EPYC).", "r²SCAN+rVV10 single point (76 atoms, 75 k-points): 52 s on 16 vCPUs (AMD EPYC).", "Together these used 22 vCPU-minutes."]}}